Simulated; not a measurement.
{"formula": "RuRh2Pt", "space_group": "R-3m", "property": "band gap", "method": {"name": "HSE06, without phonons or spin–orbit coupling", "program": "dft", "known_error": "In our tests HSE06 closed several narrow gaps, of up to 0.3 eV, and an optical one of 0.75 eV. A zero can also be false where the real crystal has a lower symmetry."}, "values": {"band_gap_eV": 0.0, "band_gap_with_spin_orbit_eV": null}, "structure": {"cell": {"a": 2.701, "c": 26.716}, "sites": [["Ru", "3a", 0, 0, 0], ["Rh", "6c", 0, 0, 0.2537], ["Pt", "3b", 0, 0, 0.5]], "relaxed_in": "r²SCAN", "starting_structure": "a calculated one from the Alexandria database"}, "ground_state": {"method": "r²SCAN", "program": "dft", "energy_above_hull_meV_per_atom": 16, "band_gap_eV": 0.0, "band_gap_with_spin_orbit_eV": 0.0, "magnetic_order": "none"}, "notes_on_the_results": {"notes": ["HSE06 with spin–orbit coupling wasn't run, since so plain a metal would have no gap with it either.", "The remaining notes are on the crystal's structure and ground state.", "The crystal lies 16 meV per atom above another structure of this formula, one from our own calculations in space group P4/mmm."]}, "run_times": {"this_property": ["HSE06 single point with band energies (4 atoms, 256 k-points, bands at 8 k-points): 18 s on 16 vCPUs (Intel Xeon)."]}}